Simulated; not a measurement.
{"formula": "Au2ZnAl", "space_group": "P4mm", "property": "Bader charges", "method": {"name": "r²SCAN, with Bader's analysis of the density", "program": "our DFT code", "known_error": "In our tests on over 100 crystals, our DFT code's and VASP's mean charges of an element differed by 0.01 e in the median, and by about 0.3 e at most, in perchlorates, where our DFT code's match a calculation with all the electrons."}, "notes": ["Sites are numbered by element in the order of the structure's list, and are given only where an element's atoms differ by 0.05 e or more.", "A Bader charge is not an oxidation state: in a salt it's usually smaller, and in an alloy it also counts how the atoms share the space.", "Our own script averages the atoms' charges, and gives any maximum of the density on a bond between two like atoms of a non-metal or metalloid to those atoms.", "Electrons between the atoms, as in an electride, count as an atom's unless the density has a maximum there.", "The values leave out spin–orbit coupling."], "values": {"mean_charges_e": {"Au": -1.17, "Zn": 0.51, "Al": 1.83}, "charges_of_unlike_sites_e": {"Au1": -1.33, "Au2": -1.01}, "mean_basin_volumes_Å3": {"Au": 23.1, "Zn": 12.1, "Al": 7.3}}, "structure": {"cell": {"a": 3.504, "c": 5.341}, "sites": [["Au", "1a", 0, 0, 0], ["Au", "1b", 0.5, 0.5, 0.3267], ["Zn", "1a", 0, 0, 0.5117], ["Al", "1b", 0.5, 0.5, 0.8123]], "relaxed_in": "r²SCAN", "starting_structure": "a calculated one from the Alexandria database"}, "ground_state": {"method": "r²SCAN", "program": "our DFT code", "energy_above_hull_meV_per_atom": 11, "magnetic_order": "none"}, "run_times": {"this_property": ["Our DFT code, r²SCAN single point with Bader charges (4 atoms, 3,136 k-points): 30 s on 4 vCPUs (AMD EPYC)."]}}